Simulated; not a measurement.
{"formula": "CuMgAs2O7", "space_group": "P2_1/c", "property": "effective masses", "method": {"name": "r²SCAN without spin–orbit coupling or phonons, as the bare bands' conductivity masses, averaged over each edge's carriers at 300 K", "program": "The DFT code and BoltzTraP2 26.3.1"}, "notes": ["A carrier's mass is the harmonic mean over directions.", "The distance to the next band is the least at one k-point, among the states within 0.1 eV of the edge.", "The moments are held in their order, which a real crystal may have lost at 300 K. Another order, even of nearly the same energy, can halve or double a heavy mass.", "Values are capped at 50 mₑ. A heavier mass is only rough, and the interpolation's noise can make it far too light.", "Coordinates of k are in the reciprocal axes of the conventional cell.", "The remaining notes are on the crystal's structure and ground state.", "r²SCAN can choose the wrong magnetic order, or give one to a crystal that really has none."], "caution": "Some of these results are doubtful; see the notes after them.", "structure": {"cell": {"a": 7.107, "b": 8.422, "c": 9.572, "beta": 113.09}, "sites": [["Cu", "4e", 0.2059, 0.0624, 0.3366], ["Mg", "4e", 0.2641, 0.0683, 0.891], ["As", "4e", 0.0375, 0.7239, 0.9675], ["As", "4e", 0.4534, 0.7329, 0.2661], ["O", "4e", 0.0083, 0.0772, 0.6613], ["O", "4e", 0.068, 0.6011, 0.401], ["O", "4e", 0.1334, 0.234, 0.4506], ["O", "4e", 0.2641, 0.652, 0.1036], ["O", "4e", 0.3478, 0.2436, 0.2885], ["O", "4e", 0.3922, 0.5906, 0.8106], ["O", "4e", 0.486, 0.5935, 0.397]], "relaxed_in": "r²SCAN", "starting_structure": "a calculated one from the Materials Project"}, "values": {"electron_mass_mₑ": 18, "electron_masses_by_direction_mₑ": {"along b": 7.4, "at 9° from [10−1]": 37, "at 9° from [101]": "over 50"}, "electron_density_of_states_mass_mₑ": 18, "effective_density_of_conduction_states_at_300_K_per_cm3": 1.9e+21, "conduction_bottom_at": "zone-boundary point k = (0.5, 0.5, 0)", "distance_to_the_next_conduction_band_of_its_spin_eV": 0.0, "hole_mass_mₑ": "over 50", "hole_masses_by_direction_mₑ": {"at 4° from the normal to the ab plane": 41, "at 4° from a": "over 50", "along b": "over 50"}, "hole_density_of_states_mass_mₑ": 19, "effective_density_of_valence_states_at_300_K_per_cm3": 2.1e+21, "valence_top_at": "zone-boundary point k = (0.5, 0, 0)", "distance_to_the_next_valence_band_of_its_spin_eV": 0.0}, "ground_state": {"method": "r²SCAN", "program": "dft", "energy_above_hull_meV_per_atom": 3, "magnetic_order": "antiferromagnetic"}, "notes_on_the_results": {"notes": ["Electrons, whose edge lies at the zone-boundary point k = (0.5, 0.5, 0): 7.44 mₑ along b, 37.4 at 9° from [10−1] and 350 at 9° from [101], with a harmonic mean of 18.3. Their density-of-states mass, with all bands and valleys, is 18.1 mₑ. At the edge's own wavevector, the next band of its spin lies 0.03 eV higher. Among the states within 0.1 eV of the edge, that vertical distance falls to zero.", "Holes, whose edge lies at the zone-boundary point k = (0.5, 0, 0): 41.0 mₑ at 4° from the normal to the ab plane, 76 at 4° from a and 93 along b, with a harmonic mean of 62. Their density-of-states mass, with all bands and valleys, is 19.0 mₑ. At the edge's own wavevector, the next band of its spin lies 0.06 eV lower. Among the states within 0.1 eV of the edge, that vertical distance falls to zero.", "HSE06 puts the valence top at zone-boundary point k = (0.5, 0.5, 0), so the holes' masses may differ from these.", "The gap of these bands, 1.67 eV, is well under HSE06's, 4.31, but HSE06 can overstate the gaps of such compounds, so either may be the nearer.", "The remaining notes are on the crystal's structure and ground state.", "Without a U, the gap in r²SCAN of a compound with moments on an open d shell can be several times too narrow."], "on_the_method": {"known_error": "We have no test on magnets or on bands as narrow as its electrons' and holes', whose masses depend strongly on the functional, and whose real carriers often hop as small polarons."}}, "run_times": {"this_property": ["r²SCAN single point with band energies, 7 runs (44 atoms, 72 k-points, spin-polarised): from 75 s (bands at 2 k-points) to 4.8 min (bands at 160 k-points) on 16 vCPUs (AMD EPYC), summing to 26 min.", "BoltzTraP2, band interpolation and Boltzmann transport (44 atoms, 16 bands, 232 irreducible k-points): 6 s on 4 vCPUs (Intel Xeon).", "Together these used 6.8 vCPU-hours."]}}